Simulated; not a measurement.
{"formula": "Tm2Si2O7", "space_group": "C2/m", "property": "orbital make-up of the electronic states", "method": {"name": "r²SCAN, with Löwdin's projections of the states", "program": "our DFT code", "known_error": "In our tests on 61 crystals, our DFT code and VASP agreed within 0.05 eV on a centre and 1 point on a share nine times in ten, but another choice of orbitals often changes a share by 10 to 60% of itself, and typically moves a centre by 0.1 eV, or by 0.3 for an early metal's d and 0.7 for a metal's p."}, "notes": ["Our DFT code projects the states on free atoms' orbitals, made orthogonal by Löwdin's method, and our own script averages over energy, so counts and shares are approximate.", "A shell's centre is the mean energy of the middle 80% of its filled states, over all its element's atoms, and its marks are the means around their 10% and 90% points. Its count includes its share of the bonds, so a formally empty shell has one too.", "What a shell has below the lowest energy that is counted, as in the 2s bands of N, O and F, is left out, so its count can be short.", "Energies are from the valence-band top, and states are counted down to −12 eV. A shell may have gaps between its marks, so its centre is a mean and needn't be a level. Weight in a distant band can pull a mark far out, and the centre too.", "The shares of the highest filled and the lowest empty state are means over any states that are degenerate with them. Those within 0.3 eV can differ, since a flatter band nearby can outweigh that state.", "The d shell of Tm is wide enough to take in part of the neighbours' states, so its weight in the filled states can be too high.", "The remaining notes are on the crystal's structure and ground state.", "Tm is calculated as trivalent, with its 4f electrons held in the core, so their moment and levels are left out. Its PAW file is pslibrary's, regenerated with an added f projector that was set by agreement with VASP.", "Tm's empty 4f level may really lie below the conduction band, and narrow the gap.", "The gap in r²SCAN is usually too narrow, unless a real 4f level lies inside it."], "caution": "Some of these results are doubtful; see the notes after them.", "structure": {"cell": {"a": 6.773, "b": 8.844, "c": 4.718, "beta": 102.02}, "sites": [["Tm", "4g", 0, 0.3073, 0], ["Si", "4i", 0.2201, 0, 0.4117], ["O", "2c", 0, 0, 0.5], ["O", "4i", 0.384, 0, 0.7162], ["O", "8j", 0.2366, 0.1513, 0.2199]], "relaxed_in": "r²SCAN", "starting_structure": "a measured one from the Crystallography Open Database"}, "values": {"filled_shells": {"Tm 5d": {"electrons_per_atom": 1.1, "centre_eV": -2.78, "lower_mark_eV": -4.8, "upper_mark_eV": -0.8}, "Si 3p": {"electrons_per_atom": 0.9, "centre_eV": -3.94, "lower_mark_eV": -5.9, "upper_mark_eV": -2.2}, "O 2p": {"electrons_per_atom": 5.1, "centre_eV": -2.23, "lower_mark_eV": -5.0, "upper_mark_eV": -0.4}}, "shares_within_0.3_eV_of_the_valence_band_top_percent": {"O 2p": 96, "Tm 5d": 2, "the rest": 1}, "shares_within_0.3_eV_of_the_conduction_band_bottom_percent": {"Tm 5d": 15, "Si 3p": 5, "O 2p": 3, "the rest": 78}, "shares_of_the_highest_filled_state_percent": {"O 2p": 98, "Tm 5d": 1, "the rest": 1}, "shares_of_the_lowest_empty_state_percent": {"Tm 5d": 12, "Si 3p": 4, "O 2p": 1, "the rest": 82}}, "ground_state": {"method": "r²SCAN", "program": "our DFT code", "energy_above_hull_meV_per_atom": 0, "magnetic_order_without_4f_moments": "none"}, "notes_on_the_results": {"notes": ["The rest of the states lies in shells that aren't named, such as most elements' outer s, or in no orbital, as between the atoms. At the conduction-band bottom it is so large that the named shells are a poor description. Most metals' empty p shells aren't projected on, so their neighbours' counts and shares take in part of that weight."]}, "run_times": {"this_property": ["Our DFT code, r²SCAN single point with density of states (11 atoms, 150 k-points, 1,452-point k-mesh for the density of states): 14 s on 16 vCPUs (AMD EPYC)."]}}